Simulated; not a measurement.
{"formula": "La3Al2", "space_group": "Immm", "property": "plasma frequency and Fermi velocity", "method": {"name": "r²SCAN", "program": "The DFT code and BoltzTraP2 26.3.1", "known_error": "In our tests on 28 metals, its plasma frequencies missed the measured ones by 13% in the median and were mostly too high, most of all in the magnets Fe and FeSn, at 1.7 and 2.6 times the measured."}, "notes": ["BoltzTraP2 interpolated the bands from 593 irreducible k-points. The sums over the Fermi surface are at 300 K, without spin–orbit coupling. The plasma frequency is Drude's, unscreened. All electrons are taken to have one mean free path λ, which isn't calculated. Correlations that make electrons heavier are left out."], "values": {"plasma_frequency_eV": 2.92, "rms_fermi_velocity_1e5_m_per_s": 3.96, "resistivity_times_mean_free_path_1e-16_ohm_m2": 23.7, "lowest_plasma_frequency_eV": 2.54, "highest_plasma_frequency_eV": 3.19, "resistivity_times_mean_free_path_along_best_axis_1e-16_ohm_m2": 20.3, "resistivity_times_mean_free_path_along_worst_axis_1e-16_ohm_m2": 28.8}, "structure": {"cell": {"a": 5.215, "b": 7.219, "c": 7.772}, "sites": [["La", "2a", 0, 0, 0], ["La", "4j", 0.5, 0, 0.2997], ["Al", "4h", 0, 0.1846, 0.5]], "relaxed_in": "r²SCAN", "starting_structure": "a calculated one from the Alexandria database"}, "ground_state": {"method": "r²SCAN", "program": "dft", "energy_above_hull_meV_per_atom": 10, "magnetic_order": "none"}, "notes_on_the_results": {"notes": ["The plasma frequency is 3.19 eV along b, 2.99 along a and 2.54 along c, with a root mean square of 2.92. On their own k-mesh, these sums have 0.61 states per eV and atom at the Fermi level.", "The resistivity times λ is 20.3 × 10⁻¹⁶ Ω m² along b, 23.3 along a and 28.8 along c, with a harmonic mean of 23.7."]}, "run_times": {"this_property": ["r²SCAN single point with band energies (5 atoms, 320 k-points, bands at 106 k-points): 6 s on 4 vCPUs (AMD EPYC).", "r²SCAN single point with band energies, 4 runs (5 atoms, 320 k-points): from 5 s (bands at 268 k-points) to 14 s (bands at 593 k-points) on 16 vCPUs (AMD EPYC), summing to 39 s.", "BoltzTraP2, band interpolation and Boltzmann transport, 3 runs (5 atoms, 5 bands): from 3 s (106 irreducible k-points) to 3 s (593 irreducible k-points) on 4 vCPUs (AMD EPYC), summing to 9 s.", "Together these used 11 vCPU-minutes."]}}